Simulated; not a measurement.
{"material": "amorphous SiO₂/largely crystalline HfO₂ with an oxide layer of Li", "family": "dipole layers between amorphous silica and largely crystalline hafnia", "design": {"dopant": "Li", "codopant": null, "share": 50}, "added_cations_1e14_per_cm2": {"Li": 7.26}, "method": "Learned potentials made this structure. NEP89 quenched the two films, and PET-MAD relaxed them, and then, with every mass set to 25 u, melted the middle of the stack at 5000 K, held it at 3200 K for 4.5 ps, cooled it to 1400 K in 9 ps and then to 100 K, and relaxed it. r²SCAN at 500 eV (PAW, Γ point, dipole correction) then relaxed it for up to 12 steps, towards 0.12 eV/Å. Atoms tagged 0 stayed where the potentials put them, and those tagged 2 moved as one body. The undoped stacks' and crystalline oxides' values were calculated beforehand in the DFT code, with the same PAW files. A threshold shift is the vacuum step of a blank, which is the same stack with a layer of HfO₂, less this stack's.", "check_against_measurements": "This method missed its check: for six elements, differences between mean shifts were 0.32 V off, where 0.25 was allowed and predicting no change gives 0.44. That supports a large change's direction, and not its size. The other quantities are unchecked. No measured shift was compared for Li.", "limits": "There is no silicon channel, gate metal or fixed charge, and the layer was put at the interface by hand. The potentials have no explicit long-range electrostatics. PET-MAD's energies favour large dipoles more than r²SCAN's do, so it probably exaggerates differences between layers. The slab's free faces can set its gap. The melt's height is fixed by an assumed volume for each oxide, which the added thickness mostly repeats.", "note": "This is one small glass. Its step scatters from glass to glass by 0.6 to 1.2 V, depending on the layer, so only the mean of many is a prediction. A state's shares are as the DFT code divides it among the atoms, and another division would give other shares.", "zero_of_the_shifts": "The blank only adds HfO₂ to HfO₂, which should shift nothing, yet its vacuum step lies 0.26 ± 0.05 V from that of the stack with no layer, for an unknown cause. So the zero of these shifts is unsure by about that much, and those from the blank were mostly more negative than the measured ones.", "threshold_shift_of_all_cells_V": {"mean": -0.852, "standard_error": 0.079, "cells": 126, "mean_from_the_stack_with_no_layer": -0.586}, "r2SCAN": {"vacuum_step_hafnia_less_silica_eV": -0.52, "slab_gap_eV": 3.927, "highest_filled_state_shares": {"O": 0.96, "Si": 0.0, "Hf": 0.04, "Li": 0.0}, "lowest_empty_state_shares": {"O": 0.46, "Si": 0.02, "Hf": 0.49, "Li": 0.03}, "threshold_shift_V": -1.386, "largest_force_left_eV_per_angstrom": 0.213, "dopants": {"Li": {"effective_coordination_number": 2.97, "oxygen_bond_angstrom": 1.957, "share_of_its_oxygens_on_Si": 0.52, "share_of_its_oxygens_on_Hf": 0.7}}, "Si_O_Si_bridges": 41, "oxygens_on_one_Si": 14, "O_O_bonds": 0}, "structure_from_the_learned_potentials": {"cell_angstrom": [10.5, 10.5, 28.0], "elements": "O O O O O Si O Si O O O O Si O Si O Si O Si O O O O Si O Si Si Si O Si O O O Si O Si Si O Si Si O O Si O O Si O Si O O O O O O O Si Si O O O O Si O O O O O O Si O O Si O Hf O O O O Hf Hf O O Hf O O Hf O O Hf O Hf O O O O O Hf O Hf O O O O O O O Hf O O O Hf Hf Hf O O Hf O Hf Hf O O O Hf Hf Hf O O O O O O Hf Hf Hf O O Hf O O O O O O Hf Li O Li O Li Li Li Li O O Li Li", "tags": "000101110101011001100000000101101110000000101101110011000101111110111101122221211211221121212222121122221221211221121212221111222112111211111212111111111111", "positions_angstrom": [[1.98, 3.914, 8.187], [7.871, 2.614, 8.305], [5.545, 5.747, 6.809], [4.828, 7.993, 10.496], [4.013, 0.08, 6.229], [3.702, 10.386, 14.778], [4.296, 2.442, 13.2], [1.685, 6.013, 11.262], [9.98, 6.447, 5.427], [3.315, 2.633, 16.768], [4.756, 4.007, 8.577], [6.218, 0.7, 12.68], [0.583, 4.335, 8.917], [7.136, 9.381, 10.223], [4.4, 6.745, 11.481], [0.914, 9.46, 9.166], [7.845, 2.907, 6.69], [1.651, 3.591, 14.205], [2.609, 0.727, 10.131], [8.814, 4.104, 6.169], [8.344, 1.584, 5.854], [6.611, 7.559, 8.486], [1.002, 4.284, 5.773], [5.262, 9.753, 6.845], [1.362, 9.98, 6.653], [8.335, 0.04, 6.377], [10.143, 5.045, 6.268], [0.801, 8.992, 10.664], [5.351, 8.254, 6.222], [7.231, 5.663, 11.24], [2.563, 1.006, 15.022], [2.798, 0.661, 8.48], [1.286, 5.861, 12.8], [8.188, 8.659, 11.3], [0.533, 9.719, 17.03], [9.176, 7.733, 6.066], [5.084, 4.227, 7.007], [10.095, 8.07, 7.362], [2.203, 3.553, 6.599], [0.196, 9.522, 7.718], [6.27, 3.27, 6.439], [4.989, 9.603, 8.432], [4.674, 1.11, 12.372], [9.394, 0.018, 7.632], [9.217, 1.331, 10.989], [6.448, 3.438, 9.303], [2.123, 1.965, 6.294], [8.153, 4.53, 14.028], [7.924, 9.188, 12.774], [7.174, 4.821, 9.847], [6.756, 10.362, 6.716], [8.835, 9.25, 5.448], [5.726, 5.894, 11.763], [4.029, 1.017, 10.866], [10.26, 2.956, 9.089], [2.582, 0.539, 6.881], [6.294, 7.138, 6.939], [2.011, 9.982, 11.169], [7.734, 7.048, 6.258], [8.025, 7.066, 11.054], [0.09, 3.323, 11.908], [0.253, 3.188, 13.5], [7.939, 4.871, 12.456], [3.247, 5.787, 10.864], [1.471, 1.79, 10.485], [10.331, 5.324, 7.87], [6.367, 2.355, 10.429], [0.796, 5.141, 10.268], [10.426, 2.298, 10.617], [4.31, 4.994, 15.1], [3.7, 4.014, 6.191], [5.871, 8.652, 9.436], [7.731, 2.987, 14.185], [1.776, 7.299, 21.045], [5.273, 0.616, 22.573], [0.025, 0.929, 20.746], [5.272, 3.423, 22.511], [8.802, 7.037, 18.871], [8.776, 2.049, 21.04], [2.694, 8.309, 17.187], [9.061, 4.624, 17.829], [1.773, 0.616, 22.568], [0.117, 6.266, 18.41], [3.153, 10.184, 17.587], [5.277, 8.676, 22.519], [5.276, 7.3, 21.049], [2.136, 6.747, 15.633], [7.824, 8.173, 16.467], [3.526, 9.964, 22.144], [1.659, 7.496, 18.749], [0.027, 9.966, 22.142], [4.333, 7.278, 16.93], [3.525, 0.93, 20.753], [8.776, 5.864, 22.57], [5.27, 5.862, 22.572], [7.029, 8.708, 20.568], [1.897, 1.082, 17.001], [0.025, 6.182, 20.751], [6.634, 9.808, 14.204], [1.218, 4.677, 18.271], [1.774, 5.862, 22.566], [3.525, 6.183, 20.75], [1.772, 3.423, 22.505], [7.024, 6.184, 20.757], [1.585, 1.915, 18.833], [3.518, 3.452, 20.555], [0.022, 4.712, 22.135], [10.131, 1.773, 13.945], [0.025, 8.703, 20.564], [7.726, 5.556, 15.162], [10.446, 3.164, 18.419], [3.521, 4.713, 22.137], [5.274, 2.048, 21.044], [5.164, 0.262, 15.392], [10.319, 8.067, 14.249], [7.026, 9.966, 22.149], [5.362, 2.317, 18.86], [1.774, 2.048, 21.037], [8.734, 1.866, 15.566], [1.778, 8.674, 22.514], [8.774, 3.424, 22.509], [0.02, 3.454, 20.552], [0.572, 6.3, 14.587], [7.867, 6.262, 17.104], [9.586, 8.818, 15.923], [7.199, 2.211, 16.751], [7.023, 3.457, 20.558], [7.025, 0.934, 20.759], [8.777, 8.675, 22.522], [8.405, 10.442, 15.173], [5.794, 8.098, 14.418], [7.023, 4.714, 22.142], [7.015, 3.291, 18.429], [4.191, 7.01, 14.854], [8.734, 2.218, 18.981], [8.78, 0.617, 22.57], [3.46, 3.203, 14.844], [10.457, 2.083, 16.669], [6.372, 5.123, 17.796], [3.129, 8.923, 15.148], [9.843, 4.46, 14.215], [3.534, 8.706, 20.563], [10.081, 6.782, 16.504], [8.776, 7.302, 21.05], [0.186, 9.893, 19.124], [1.384, 7.562, 10.937], [5.246, 1.28, 17.172], [3.756, 7.319, 12.838], [2.978, 8.954, 12.423], [7.354, 2.183, 12.042], [4.664, 5.4, 17.128], [7.814, 1.123, 9.699], [9.762, 9.106, 11.119], [3.934, 10.323, 13.151], [3.515, 2.996, 18.693], [9.463, 0.339, 12.617]]}, "structure_after_r2SCAN": {"cell_angstrom": [10.5, 10.5, 28.0], "elements": "O O O O O Si O Si O O O O Si O Si O Si O Si O O O O Si O Si Si Si O Si O O O Si O Si Si O Si Si O O Si O O Si O Si O O O O O O O Si Si O O O O Si O O O O O O Si O O Si O Hf O O O O Hf Hf O O Hf O O Hf O O Hf O Hf O O O O O Hf O Hf O O O O O O O Hf O O O Hf Hf Hf O O Hf O Hf Hf O O O Hf Hf Hf O O O O O O Hf Hf Hf O O Hf O O O O O O Hf Li O Li O Li Li Li Li O O Li Li", "tags": "000101110101011001100000000101101110000000101101110011000101111110111101122221211211221121212222121122221221211221121212221111222112111211111212111111111111", "positions_angstrom": [[1.98, 3.914, 8.187], [7.871, 2.614, 8.305], [5.545, 5.747, 6.809], [4.821, 7.995, 10.477], [4.013, 0.08, 6.229], [3.646, 10.109, 14.697], [4.353, 2.158, 13.147], [1.701, 6.036, 11.214], [9.98, 6.447, 5.427], [3.099, 2.481, 16.609], [4.756, 4.007, 8.577], [6.258, 0.412, 12.724], [0.583, 4.335, 8.917], [7.139, 9.362, 10.239], [4.412, 6.69, 11.386], [0.914, 9.46, 9.166], [7.845, 2.907, 6.69], [1.637, 3.413, 14.027], [2.646, 0.714, 10.139], [8.814, 4.104, 6.169], [8.344, 1.584, 5.854], [6.611, 7.559, 8.486], [1.002, 4.284, 5.773], [5.262, 9.753, 6.845], [1.362, 9.98, 6.653], [8.335, 0.04, 6.377], [10.143, 5.045, 6.268], [0.745, 9.024, 10.68], [5.351, 8.254, 6.222], [7.258, 5.626, 11.061], [2.541, 0.78, 14.873], [2.798, 0.661, 8.48], [1.328, 5.766, 12.746], [8.147, 8.524, 11.277], [0.459, 9.584, 16.879], [9.176, 7.733, 6.066], [5.084, 4.227, 7.007], [10.095, 8.07, 7.362], [2.203, 3.553, 6.599], [0.196, 9.522, 7.718], [6.27, 3.27, 6.439], [4.989, 9.603, 8.432], [4.73, 0.783, 12.37], [9.394, 0.018, 7.632], [9.473, 1.107, 10.814], [6.458, 3.385, 9.266], [2.123, 1.965, 6.294], [8.127, 4.45, 13.819], [7.738, 8.681, 12.802], [7.184, 4.792, 9.682], [6.756, 10.362, 6.716], [8.835, 9.25, 5.448], [5.753, 5.842, 11.608], [4.109, 0.781, 10.84], [10.26, 2.956, 9.089], [2.582, 0.539, 6.881], [6.294, 7.138, 6.939], [1.894, 10.068, 11.198], [7.734, 7.048, 6.258], [8.073, 6.989, 10.776], [0.034, 3.311, 11.783], [0.216, 3.095, 13.356], [8.01, 4.878, 12.271], [3.235, 5.791, 10.718], [1.649, 1.925, 10.456], [10.331, 5.324, 7.87], [6.405, 2.343, 10.435], [0.761, 5.22, 10.222], [10.54, 2.234, 10.543], [4.196, 4.762, 15.02], [3.7, 4.014, 6.191], [5.875, 8.658, 9.436], [7.656, 2.92, 13.901], [1.526, 7.117, 20.78], [5.024, 0.434, 22.307], [-0.224, 0.747, 20.481], [5.023, 3.241, 22.245], [8.547, 6.92, 18.58], [8.527, 1.866, 20.775], [2.605, 8.166, 17.124], [8.863, 4.512, 17.564], [1.524, 0.434, 22.302], [-0.113, 6.098, 18.18], [3.079, 10.082, 17.416], [5.028, 8.494, 22.253], [5.027, 7.118, 20.784], [1.974, 6.517, 15.616], [7.661, 8.166, 16.049], [3.277, 9.782, 21.879], [1.43, 7.314, 18.543], [-0.222, 9.784, 21.877], [4.187, 7.078, 16.889], [3.276, 0.748, 20.487], [8.527, 5.681, 22.305], [5.022, 5.68, 22.307], [6.78, 8.526, 20.302], [1.734, 0.921, 16.801], [-0.224, 6.0, 20.485], [6.636, 9.301, 14.371], [0.998, 4.52, 18.04], [1.525, 5.68, 22.3], [3.276, 6.001, 20.485], [1.522, 3.241, 22.24], [6.776, 6.002, 20.492], [1.348, 1.746, 18.604], [3.27, 3.27, 20.29], [-0.226, 4.53, 21.869], [10.085, 1.676, 13.741], [-0.224, 8.521, 20.299], [7.653, 5.461, 14.94], [10.216, 3.015, 18.16], [3.272, 4.531, 21.871], [5.025, 1.866, 20.778], [5.103, -0.141, 15.37], [10.421, 8.028, 14.094], [6.777, 9.784, 21.883], [5.146, 2.105, 18.591], [1.525, 1.866, 20.771], [8.617, 1.74, 15.293], [1.529, 8.492, 22.248], [8.525, 3.242, 22.244], [-0.229, 3.272, 20.286], [0.473, 6.193, 14.473], [7.641, 6.16, 16.858], [9.569, 8.727, 15.707], [7.089, 2.104, 16.448], [6.774, 3.275, 20.292], [6.776, 0.751, 20.493], [8.528, 8.493, 22.257], [8.455, 10.316, 14.945], [5.66, 7.656, 14.459], [6.774, 4.531, 21.876], [6.785, 3.094, 18.139], [3.984, 6.742, 14.764], [8.506, 2.055, 18.718], [8.531, 0.435, 22.304], [3.404, 2.966, 14.703], [10.301, 1.928, 16.428], [6.199, 4.963, 17.532], [2.971, 8.684, 15.07], [9.805, 4.34, 14.103], [3.285, 8.524, 20.297], [9.858, 6.695, 16.277], [8.527, 7.12, 20.785], [-0.051, 9.787, 18.914], [1.426, 7.63, 11.024], [4.839, 0.691, 17.263], [3.724, 7.167, 12.757], [2.801, 8.76, 12.353], [6.943, 2.182, 12.238], [4.433, 5.183, 17.03], [7.886, 1.139, 9.777], [9.714, 9.034, 11.19], [3.91, 10.024, 13.083], [3.305, 2.813, 18.466], [9.517, 0.325, 12.502]]}, "run_times": ["melt and quench of 2 cells with the learned potential PET-MAD, 64 runs (156 atoms): 1,979 to 5,468 s each on 4 vCPUs (AMD EPYC, Intel Xeon).", "r²SCAN relaxation, 126 runs (156 atoms): 79 to 797 s each on 16 vCPUs (AMD EPYC, Intel Xeon).", "HSE06 single point, 4 runs (156 atoms): 360 to 636 s each on 16 vCPUs (AMD EPYC, Intel Xeon)."]}